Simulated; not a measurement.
{"series": "Core levels after adsorption of HF on hydroxylated SiO₂", "what_changes": "its form and face", "about": "These values are gathered from the members' own records, and the series may have further members that aren't given here. A pair of members is compared in the methods that have both. The methods disagree on it if two put it in opposite orders, each by more than any stated margin, and it's otherwise too close to tell if one is within that margin. Signs are counted likewise. A percentage is null where the mean size is within the margin. Agreement between methods doesn't show that they're right.", "quantities": [{"quantity": "F 1s binding energy from the clean face's vacuum level, in eV", "methods_and_checks": ["Plane-wave PAW DFT in VASP 6.6.1, as the difference of total energies with and without a core hole, corrected on a surface for the hole's periodic images. Each functional takes the same structure, which r²SCAN+rVV10 in our DFT code relaxed, mostly from a learned potential's proposal. Each element's binding energies are tied to one measured line, so the functionals' agreement on their size shows little, and it's their changes between members that test them. The runs have a frozen core, and on our test molecules r²SCAN's 2p shifts of Al, Si, P and S were on average 6 to 7% larger than all-electron PySCF's, by up to 0.6 eV, and some metals' were off by as large a share or more. A small shift whose initial- and final-state parts nearly cancel can be off by a larger one. A member with unlike atoms of an element gives the sort that its note names. Unless the quantity names an element, that atom can be of another element from one member to the next, as the one that binds comes first. Outside metals each face has its own zero, its vacuum level, so a change of binding energy between faces includes that of their potentials, and spectra wouldn't show it as it stands. Members can differ in their site and coverage, and their own records have the known errors."], "members": [{"member": "α-cristobalite SiO₂(101) with 4.9 single silanols per nm²", "note": "1s of F in HF (which has no bond to the surface), bonded to H; its sort is unchecked against measurements", "r²SCAN": 692.52, "HSE06": 692.48, "PBEsol": 692.45}, {"member": "amorphous SiO₂ with 4.1 OH per nm²", "note": "1s of F in HF (which has no bond to the surface), bonded to H; its sort is unchecked against measurements", "r²SCAN": 692.65, "HSE06": 692.62, "PBEsol": 692.57}], "agreement": {"margin": 0.1, "all methods": {"on_each_member's_sign": {"agree": 2, "disagree": 0}, "on_each_pair's_order": {"agree": 1, "disagree": 0}}, "HSE06 against r²SCAN": {"on_each_member's_sign": {"agree": 2, "disagree": 0}, "on_each_pair's_order": {"agree": 1, "disagree": 0}, "mean_difference": -0.035, "mean_absolute_difference_as_percent_of_the_mean_size": 0.0, "mean_absolute_difference_in_changes_between_members_as_percent_of_their_mean_size": 7.7}, "PBEsol against r²SCAN": {"on_each_member's_sign": {"agree": 2, "disagree": 0}, "on_each_pair's_order": {"agree": 1, "disagree": 0}, "mean_difference": -0.075, "mean_absolute_difference_as_percent_of_the_mean_size": 0.0, "mean_absolute_difference_in_changes_between_members_as_percent_of_their_mean_size": 7.7}}}, {"quantity": "shift from free HF's F bonded to H, in eV", "methods_and_checks": ["Plane-wave PAW DFT in VASP 6.6.1, as the difference of total energies with and without a core hole, corrected on a surface for the hole's periodic images. Each functional takes the same structure, which r²SCAN+rVV10 in our DFT code relaxed, mostly from a learned potential's proposal. Each element's binding energies are tied to one measured line, so the functionals' agreement on their size shows little, and it's their changes between members that test them. The runs have a frozen core, and on our test molecules r²SCAN's 2p shifts of Al, Si, P and S were on average 6 to 7% larger than all-electron PySCF's, by up to 0.6 eV, and some metals' were off by as large a share or more. A small shift whose initial- and final-state parts nearly cancel can be off by a larger one. A member with unlike atoms of an element gives the sort that its note names. Unless the quantity names an element, that atom can be of another element from one member to the next, as the one that binds comes first. Outside metals each face has its own zero, its vacuum level, so a change of binding energy between faces includes that of their potentials, and spectra wouldn't show it as it stands. Members can differ in their site and coverage, and their own records have the known errors."], "members": [{"member": "α-cristobalite SiO₂(101) with 4.9 single silanols per nm²", "note": "1s of F in HF (which has no bond to the surface), bonded to H; counted from free HF's F bonded to H; its sort is unchecked against measurements", "r²SCAN": -1.79, "HSE06": -1.83, "PBEsol": -1.86}, {"member": "amorphous SiO₂ with 4.1 OH per nm²", "note": "1s of F in HF (which has no bond to the surface), bonded to H; counted from free HF's F bonded to H; its sort is unchecked against measurements", "r²SCAN": -1.66, "HSE06": -1.69, "PBEsol": -1.74}], "agreement": {"margin": 0.1, "all methods": {"on_each_member's_sign": {"agree": 2, "disagree": 0}, "on_each_pair's_order": {"agree": 1, "disagree": 0}}, "HSE06 against r²SCAN": {"on_each_member's_sign": {"agree": 2, "disagree": 0}, "on_each_pair's_order": {"agree": 1, "disagree": 0}, "mean_difference": -0.035, "mean_absolute_difference_as_percent_of_the_mean_size": 2.0, "mean_absolute_difference_in_changes_between_members_as_percent_of_their_mean_size": 7.7}, "PBEsol against r²SCAN": {"on_each_member's_sign": {"agree": 2, "disagree": 0}, "on_each_pair's_order": {"agree": 1, "disagree": 0}, "mean_difference": -0.075, "mean_absolute_difference_as_percent_of_the_mean_size": 4.3, "mean_absolute_difference_in_changes_between_members_as_percent_of_their_mean_size": 7.7}}}]}